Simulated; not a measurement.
{"material": "amorphous Si₂N₂O", "defect": "Hf in place of Si", "method": "These results are calculated by density functional theory, in the hybrid HSE06 unless a key names another functional. The film is modelled by 6 periodic cells, with no surface, which were chosen from 32 for a low energy, a wide gap and few dangling bonds. First the learned potential PET-MAD-S 1.6 quenched 1 from the melt at about 60 K/ps, with springs to keep hot anions from pairing; learned NEP potentials quenched 5 from the melt at about 4 K/ps and a chosen density, with springs against gas molecules, and the learned PET-MAD-S 1.6 annealed those. r²SCAN then aged each by keeping whichever of over 100 local disturbances lowered it, and r²SCAN+rVV10 relaxed it to zero stress. Plain r²SCAN then relaxed its atoms once more. Each site is a random Si atom of a cell. The film only relaxes about the defect, and isn't melted or annealed with it, so an impurity that was there during growth may be bonded otherwise. Our plane-wave PAW DFT code relaxed each charge at fixed volume and spin, first in r²SCAN (500 eV) from distorted starts and from the neighbouring charges' structures, and then in HSE06 (450 eV) from the best of those, at the k-point (¼, ¼, ¼), with Γ too for the band edges. Spin–orbit coupling and zero-point motion are left out. Charged cells have Kumagai and Oba's correction, and vertical levels that of Gake et al., both in our own code, with the film's dielectric constants from perturbation theory in r²SCAN, at Γ in one to three of its cells.", "known_error": "In our tests, mostly on vacancies, H and main-group guests in oxides and nitrides, a site's thermodynamic level in HSE06 moved by 0.05 eV in VASP at the same structures (root mean square), by 0.2 in a cell four times as large, and by 0.2 with 60% more starts, which moved a mean of six sites by 0.1. Most hardly moved, and a few by 1 eV or more. Those starts moved HSE06's vertical levels by 0.4 eV, and formation energies in both HSE06 and r²SCAN by 0.2, apart from two sites in Si₃N₄. Where we compared them, HSE06's gaps of such cells lay from about 1.5 eV under measured ones (SiO₂ and AlN) to about 1 over (Nb₂O₅), so whether a level near an edge is in a real film's gap isn't settled.", "check_against_measurements": "We found no measured level of an identified defect in an amorphous nitride. In HSE06, eleven vertical levels in amorphous oxides were 0.9 eV from measured absorption, photoemission and detrapping energies (root mean square), which misses our bar of 0.6, though an absorption also has the attraction that these leave out. The error in a change was 1.2 eV, against 2.1 for predicting none. HSE06's thermodynamic levels in two silicate glasses failed against redox potentials in melts: under 80% of pairs were in order, and changes were worse than predicting none. A melt compensates each charge and these cells don't, and the errors follow the defect's charge, by about 1 eV for each unit.", "definitions": "A level is the Fermi level at which two relaxed charges are equal in energy, whatever barrier lies between them. A vertical level keeps the atoms of its first charge, and has no attraction between electron and hole. Each method's edges are its own highest filled and lowest empty levels of the same cell with nothing added. They can be tail states, and they and the film's own traps can lie on the miscoordinated atoms that a fast quench leaves. U is the level at which a charge gains an electron less that at which it loses one. It is given only at sites where every carrier is on or beside the defect, and the spin on the Hf changes in both steps with no bond between anions made or broken, so its mean needn't be the difference of the mean levels. A carrier counts as spread if under about half of it lies in a sphere of 15 atoms' volume. So small a cell can't hold a shallow, hydrogen-like state. A state with no unpaired electron is spin-restricted. Each method has its own state of each charge, which is the lowest that it found, except that one with a spread carrier has to be 0.7 eV lower to count, and one with a carrier trapped elsewhere 0.5 eV. Charges that weren't tried can be lower, as the film itself can trap further carriers. A bond is any contact within 0.45 Å of the covalent radii's sum that no third atom bridges at over 80°. Formation energies have the Fermi level at the method's own valence edge, and exchange atoms with hcp Hf and Si. They leave out what the glass itself gained, where undoing the defect shows a gain. If the Hf held all the change, its formal valence would be the charge plus 4. An atom's spin or share is that in its Voronoi cell.", "charges_tried": ["+1", "0", "−1"], "site": "5 of 6", "place_angstrom": [3.5, 2.04, 7.45], "bonds_of_the_Si_that_was_there_in_r2scan": "O at 1.65, O at 1.66, N at 1.71, N at 1.72 Å", "the_host_cells_atoms_by_number_of_bonds_in_r2scan": {"N": {"2": 1, "3": 41, "4": 2}, "O": {"2": 22}, "Si": {"4": 43, "5": 1}}, "structure_before_relaxing_made_from_the_r2scan_host": {"lattice_angstrom": [[11.337, 0.254, -0.166], [0.25, 10.984, -0.148], [-0.163, -0.148, 10.613]], "positions_angstrom": {"N1": [8.77, 9.13, 2.86], "N2": [8.17, 6.69, 4.06], "N3": [2.21, 6.44, 2.21], "N4": [10.74, 3.15, 1.56], "N5": [10.92, 9.67, 0.27], "N6": [0.51, 2.91, 10.1], "N7": [9.17, 7.46, 9.51], "N8": [11.46, 5.09, 3.51], "N9": [9.17, 4.62, 10.14], "N10": [5.64, 9.97, 2.73], "N11": [2.77, 4.83, 10.33], "N12": [8.68, 7.69, 6.68], "N13": [3.48, 1.18, 2.65], "N14": [6.34, 8.63, 5.38], "N15": [10.79, 10.63, 2.88], "N16": [7.32, 0.22, 6.13], "N17": [9.13, 4.55, 5.44], "N18": [8.39, 0.29, 0.86], "N19": [7.36, 4.24, 8.06], "N20": [2.13, 9.41, 2.17], "N21": [6.39, 2.25, 1.66], "N22": [6.63, 4.73, 0.22], "N23": [3.69, 10.61, 0.24], "N24": [2.83, 3.4, 8.26], "N25": [6.66, 5.74, 5.85], "N26": [4.66, 9.15, 8.93], "N27": [-0.02, 8.02, 7.86], "N28": [7.24, 9.33, 8.19], "N29": [7.6, 2.59, 5.81], "N30": [10.2, 1.32, 5.37], "N31": [10.31, 1.21, 9.96], "N32": [4.44, 4.2, 2.03], "N33": [9.78, 2.94, 7.61], "N34": [3.45, 2.3, 0.21], "N35": [5.73, 0.41, 10.11], "N36": [-0.3, 5.66, 1.09], "N37": [4.19, 8.08, 0.94], "N38": [4.15, 10.43, 4.59], "N39": [1.0, 0.55, 1.45], "N40": [5.65, 1.64, 4.31], "N41": [7.08, 4.03, 3.27], "N42": [8.21, 1.09, 3.54], "N43": [3.41, 0.74, 8.56], "N44": [2.04, 3.66, 2.07], "O45": [8.64, 6.83, 1.38], "O46": [0.62, 1.98, 3.82], "O47": [2.84, 9.79, 6.75], "O48": [6.75, 6.8, 8.35], "O49": [4.02, 7.91, 3.65], "O50": [6.67, 9.06, 0.22], "O51": [5.06, 2.29, 6.97], "O52": [0.52, 1.46, 7.72], "O53": [2.27, 8.54, 9.3], "O54": [2.73, 1.44, 6.12], "O55": [5.36, 10.58, 6.89], "O56": [0.43, 7.13, 10.02], "O57": [11.25, 7.84, 2.88], "O58": [0.29, 3.57, 5.98], "O59": [11.05, 6.5, 5.73], "O60": [10.46, 8.98, 5.14], "O61": [1.41, 10.69, 4.75], "O62": [4.72, 5.31, 7.98], "O63": [9.66, 9.9, 8.8], "O64": [2.25, 6.2, 8.05], "O65": [7.69, 2.3, 9.94], "O66": [6.42, 7.59, 2.35], "Si67": [3.5, 2.73, 1.89], "Si68": [10.39, 7.86, 6.36], "Si69": [8.01, 7.57, 2.63], "Si70": [0.58, 3.35, 2.93], "Si71": [7.11, 1.43, 0.35], "Si72": [10.76, 5.04, 5.11], "Si73": [2.3, 3.22, 9.9], "Si74": [8.93, 10.81, 2.35], "Si75": [6.29, 5.47, 7.53], "Si76": [9.74, 10.73, 10.17], "Si77": [7.59, 3.95, 9.79], "Si78": [2.58, -0.01, 1.77], "Si79": [4.69, 0.44, 3.59], "Si80": [3.08, 7.94, 2.29], "Si81": [6.16, 4.05, 1.64], "Si82": [10.33, 8.99, 3.55], "Si83": [6.17, 1.63, 5.98], "Si84": [8.44, 3.68, 6.85], "Si85": [0.15, 1.75, 0.7], "Si86": [1.32, 7.36, 8.69], "Si87": [10.75, 4.36, 0.34], "Si88": [8.49, 1.17, 5.27], "Si89": [0.49, 6.15, 2.53], "Si90": [9.52, 6.41, 0.11], "Si91": [6.78, 9.85, 6.6], "Si92": [10.94, 2.48, 6.42], "Si93": [6.19, 9.74, 9.46], "Si94": [2.82, 10.85, 5.51], "Si95": [10.83, 2.22, 8.73], "Si96": [7.42, 7.27, 5.51], "Si97": [6.92, 2.29, 3.3], "Si98": [4.01, 0.77, 10.15], "Si99": [7.69, 5.04, 4.53], "Si100": [-0.05, 0.58, 4.32], "Si101": [3.54, 8.89, 10.19], "Si102": [8.02, 7.8, 8.29], "Si103": [5.09, 9.05, 4.19], "Si104": [0.59, 9.96, 1.65], "Si105": [10.56, 8.5, 9.36], "Si106": [3.0, 5.06, 1.48], "Si107": [4.04, 10.19, 7.76], "Si108": [3.27, 5.05, 8.63], "Si109": [5.71, 8.76, 1.49], "Hf110": [3.5, 2.04, 7.45]}}, "gap_in_hse06_ev": 4.71, "gap_in_r2scan_ev": 3.81, "levels": [{"charges": "+1/0", "above_valence_edge_in_hse06_ev": 0.35, "below_conduction_edge_in_hse06_ev": 4.36, "above_valence_edge_in_r2scan_ev": -0.22, "notes_on_hse06": ["Here a carrier lies mainly on the film's atoms beyond the defect's first neighbours at charge +1, in a trap that the film has anyway or that the defect made."]}, {"charges": "0/−1", "above_valence_edge_in_hse06_ev": 4.57, "below_conduction_edge_in_hse06_ev": 0.14, "above_valence_edge_in_r2scan_ev": 3.88}], "vertical_levels": [{"from_charge": "−1", "to_charge": "0", "above_valence_edge_in_hse06_ev": 2.7, "below_conduction_edge_in_hse06_ev": 2.01}], "states_in_hse06": [{"charge": "+1", "unpaired_electrons": 1, "carriers": "some trapped elsewhere in the film", "lowest_of_the_charges_tried_at_fermi_levels": "below 0.35 eV", "formation_energy_in_r2scan_ev": -0.51, "correction_included_in_hse06_ev": 0.57, "bonds_of_the_added_Hf": "O at 1.93, O at 1.95, N at 1.99, N at 2.01, O at 2.84 Å", "atoms_with_most_spin": [{"atom": "N22", "spin": 0.84, "from_the_added_atom_angstrom": 5.4, "bonds": "Si at 1.74, Si at 1.75 Å"}], "unpaired_electrons_tried_in_either_method": [1], "starts": {"HSE06": 3, "r²SCAN": 8}, "largest_force_ev_per_angstrom": 0.016, "relaxed_positions_of_atoms_that_moved_over_0.15_angstrom": {"N11": [2.81, 4.94, 10.46], "N24": [2.56, 3.71, 8.34], "O51": [5.25, 2.33, 6.93], "O53": [2.16, 8.77, 9.37], "O54": [2.47, 1.3, 5.79], "O61": [1.34, 10.44, 4.64], "O64": [2.42, 6.47, 8.16], "Si73": [2.25, 3.37, 9.98], "Si86": [1.33, 7.52, 8.72], "Si94": [2.75, 10.69, 5.39], "Si108": [3.26, 5.22, 8.76], "Hf110": [3.33, 2.2, 7.27]}}, {"charge": "0", "unpaired_electrons": 0, "lowest_of_the_charges_tried_at_fermi_levels": "above 0.35 eV and below 4.57 eV", "formation_energy_in_r2scan_ev": -0.73, "bonds_of_the_added_Hf": "O at 1.93, O at 1.95, N at 1.99, N at 2.00, O at 2.83 Å", "unpaired_electrons_tried_in_either_method": [0], "starts": {"HSE06": 1, "r²SCAN": 7}, "largest_force_ev_per_angstrom": 0.008, "relaxed_positions_of_atoms_that_moved_over_0.15_angstrom": {"N11": [2.81, 4.95, 10.48], "N24": [2.57, 3.71, 8.36], "O51": [5.24, 2.33, 6.92], "O53": [2.16, 8.78, 9.37], "O54": [2.48, 1.31, 5.79], "O61": [1.34, 10.46, 4.64], "O64": [2.41, 6.47, 8.18], "Si73": [2.26, 3.38, 10.0], "Si86": [1.33, 7.52, 8.73], "Si94": [2.76, 10.7, 5.38], "Si108": [3.27, 5.22, 8.78], "Hf110": [3.33, 2.21, 7.28]}}, {"charge": "−1", "unpaired_electrons": 1, "carriers": "on or beside the defect", "lowest_of_the_charges_tried_at_fermi_levels": "above 4.57 eV", "formation_energy_in_r2scan_ev": 3.15, "correction_included_in_hse06_ev": -0.01, "bonds_of_the_added_Hf": "O at 1.96, O at 2.00, N at 2.03, N at 2.04, O at 2.68 Å", "atoms_with_most_spin": [{"atom": "Si73", "spin": 0.3, "from_the_added_atom_angstrom": 2.7, "bonds": "N at 1.78, N at 1.79, N at 1.82, N at 1.90 Å"}, {"atom": "Hf110", "spin": 0.24}, {"atom": "N24", "spin": 0.14, "from_the_added_atom_angstrom": 2.0, "bonds": "Si at 1.67, Si at 1.78, Hf at 2.03 Å"}], "other_minima": [{"uncorrected_energy_over_this_in_hse06_ev": 0.14, "unpaired_electrons": 1}], "unpaired_electrons_tried_in_either_method": [1], "starts": {"HSE06": 2, "r²SCAN": 8}, "largest_force_ev_per_angstrom": 0.018, "relaxed_positions_of_atoms_that_moved_over_0.15_angstrom": {"N23": [3.83, 10.63, 0.37], "N24": [2.44, 3.98, 8.12], "N43": [3.31, 0.59, 8.63], "O53": [2.12, 8.92, 9.43], "O54": [2.43, 1.29, 5.86], "O61": [1.32, 10.45, 4.66], "O64": [2.54, 6.7, 8.23], "Si73": [2.32, 3.3, 9.76], "Si86": [1.35, 7.65, 8.74], "Si94": [2.73, 10.7, 5.43], "Si108": [3.25, 5.32, 8.72], "Hf110": [3.18, 2.22, 7.41]}}]}